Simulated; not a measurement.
{"formula": "AlNbO4", "space_group": "C2/m", "property": "point defect", "of": {"defect": "Nb on Al's site"}, "method": {"name": "r²SCAN supercell at one k-point, searched from several starting structures in PBEsol, relaxed in VASP, given its energies by single points in our DFT code, corrected for its size, and set against HSE06's band edges", "program": "VASP 6.6.1 for the supercells' structures, with our DFT code for their energies, our DFT code for the band edges and the permittivity, and pydefect 0.10.1 for the correction", "known_error": "This sort of defect wasn't checked systematically, but donors' levels deeper than 0.1 eV were 0.4 eV from measured ones on average, and anion vacancies' 0.6 eV; formation energies were 0.5 eV off for Schottky and Frenkel pairs, nearly all in halides, and a like calculation of neutral oxygen vacancies was 0.8 eV off. All those tests but the oxygen vacancies' had VASP's energies for the supercells, and not our DFT code's. The cells weren't relaxed again in our DFT code, which would usually change the energies only slightly. A capture's relaxation and emission peak are more sensitive to that."}, "notes": ["Charges from +2 to −2 were calculated, in a supercell of 96 atoms whose images lie 10.0 Å apart. There, at one mean-value k-point, away from Γ, VASP relaxed 20 defect structures with PBEsol, and then, with r²SCAN, the best at each charge that the defect held. A relaxation stops, often at its first step in the second functional, once it is predicted to gain under 4 meV more in the first or 8 meV in the second, and that gain is counted. One that runs out of steps may have up to 50 meV left. The size correction (after Kumagai and Oba) uses a static permittivity of 8.0 to 14.4 by axis.", "The remaining notes are on the crystal's structure and ground state.", "A crystal with this formula and space group has been made, but this one began from another, predicted structure, and needn't have the same arrangement of atoms.", "In a wide-gap oxide of Ti, V, Nb, Ta, Mo or W, the gap in r²SCAN is typically 0 to 15% below the measured edge of absorption, by our tests."], "caution": "Some of these results are doubtful; see the notes after them.", "values": {"host_band_gap_eV": 4.67, "stable_charges": [2, 1, 0, -1], "transition_levels": [{"charges": "+2/+1", "above_valence_band_eV": 3.51, "below_conduction_band_eV": 1.16}, {"charges": "+1/0", "above_valence_band_eV": 3.81, "below_conduction_band_eV": 0.87}, {"charges": "0/-1", "above_valence_band_eV": 4.11, "below_conduction_band_eV": 0.56}], "formation_energy_with_fermi_level_at_valence_band_top_eV": {"+2": -6.1, "+1": -2.59, "0": 1.21, "-1": 5.32, "-2": 10.01}, "formation_energy_with_fermi_level_in_mid_gap_eV": -1.43, "growth_for_these_energies": {"favours_the_defect": "most", "chemical_potentials_from_elements_at_0_K_eV": {"Nb": -2.12, "Al": -3.48}, "in_equilibrium_with": ["the phases into which the crystal would decompose, in its place", "solid Al₂O₃ from the Materials Project", "solid Nb₂O₅ from the Materials Project", "solid Nb₁₂O₂₉ from the Materials Project"]}, "opposite_growth": {"chemical_potentials_from_elements_at_0_K_eV": {"Nb": -7.36, "Al": -6.62}, "in_equilibrium_with": ["the phases into which the crystal would decompose, in its place", "O₂ gas at 1000 K and 1 bar", "solid Al₂O₃ from the Materials Project", "solid Nb₂O₅ from the Materials Project"], "adds_to_formation_energy_eV": 2.1}, "unpaired_electrons": {"+2": 0, "+1": 1, "0": null, "-1": 1}, "capture_of_a_carrier": {"charge_before": 1, "captures": "hole", "zero_phonon_line_eV": 3.51, "relaxation_energy_eV": 0.45, "mean_phonon_energy_meV": 90, "huang_rhys_factor": null, "classical_barrier_to_nonradiative_capture_eV": null, "emission_peak_if_radiative_eV": 3.05, "emission_width_at_300_K_eV": 0.49}}, "structure": {"cell": {"a": 11.828, "b": 3.769, "c": 6.611, "beta": 105.91}, "sites": [["Al", "4i", 0.0994, 0, 0.1814], ["Nb", "4i", 0.1905, 0, 0.7521], ["O", "4i", 0.0624, 0, 0.8778], ["O", "4i", 0.1291, 0, 0.4748], ["O", "4i", 0.2659, 0, 0.1721], ["O", "4i", 0.3651, 0, 0.8056]], "relaxed_in": "r²SCAN", "starting_structure": "a calculated one from the Materials Project"}, "ground_state": {"method": "r²SCAN", "program": "our DFT code", "energy_above_hull_meV_per_atom": 51, "magnetic_order": "none"}, "notes_on_the_results": {"notes": ["Aligned by the mean electrostatic potential, HSE06's valence-band top lies 0.77 eV below r²SCAN's, and its conduction-band bottom 0.38 eV above r²SCAN's, whose gap is 3.52 eV with the supercell's settings. Unless it is said below, a deep level stays put while those edges move, so its depth changes by that edge's shift.", "The formation energies and levels are from single points in our DFT code with r²SCAN, at the same k-point, on the structures that VASP relaxed: the perfect cell's and the defect's at charges of +2, +1, 0, −1 and −2. The elements' energies are our DFT code's too, as the chemical potentials are. The structures, the spins, the orbitals that decide which states count and the relaxation that follows a capture are VASP's. So are r²SCAN's own gap and band edges above, and the energy by which the perfect crystal traps a carrier, which therefore compares only roughly with the energies here.", "At a charge of +2, it has 6 O at 1.90 to 2.14 Å, where Al had 6 O at 1.84 to 1.99 Å. At a charge of +1, with one unpaired electron and 54% of the atoms' spin on two Nb, it has 6 O at 1.90 to 2.14 Å, where Al had 6 O at 1.84 to 1.99 Å. At a charge of 0, with two unpaired electrons and 79% of the atoms' spin on three Nb, it has 6 O at 2.00 to 2.12 Å, where Al had 6 O at 1.84 to 1.99 Å. At a charge of −1, with one unpaired electron and 45% of the atoms' spin on one Nb, it has 6 O at 2.01 to 2.12 Å, where Al had 6 O at 1.84 to 1.99 Å.", "These energies put the crystal 24 meV per atom above its competing phases of other formulas, which is within the functional's error, so it is taken as level with them, which narrows the chemical potentials' range or fixes them.", "At a charge of +1 the defect can capture a hole from the valence-band top, which frees 3.51 eV. The atoms then move, by 0.7 amu^½ Å in mass-weighted distance, and give 0.45 eV to phonons, so the emission peaks at 3.05 eV. Of that relaxation, 0.28 eV is the correction for the cell's size, mostly for the ions' polarisation beyond it. The motion and its forces are only those within the cell. By the forces that set off that motion, the phonons' mean energy is 90 meV. That makes the band 0.48 eV wide at half its height in the cold, and 0.49 eV at 300 K. The classical barrier to capture and the Huang–Rhys factor are too sensitive to the small forces that were left on the initial structure to be given. Any error in HSE06's gap passes into these energies. Stiff modes rule the phonons' mean energy, so a Huang–Rhys factor made from it would be a lower bound. This isn't the light of a transition within Nb's own d or f shells, which wasn't calculated. The hole is taken from its band's edge, though by this method it first traps itself in this crystal, by 0.95 eV, which would lower the zero-phonon line by as much. In our tests in GaN, this method's emission peaks were 0.15 to 0.9 eV too low.", "Where Nb has a partly filled d or f shell, its levels are less sure, since r²SCAN misplaces such a shell. The spin isn't settled, since with no unpaired electrons the charge of 0 lies only about 0.09 eV higher than with two.", "O₂ is taken as no richer than at 1000 K and 1 bar, and all else is at 0 K. With the Fermi level less than 3.05 eV above the valence-band top its energy is below zero, so it would form until it had pushed the Fermi level back.", "By this method, the last electron at a charge of −1 is bound hardly more deeply, if at all, than one that traps itself in the perfect crystal, which gains 0.42 eV with its self-interaction avoided. So it may belong or pass to the host, and that charge may not be stable. Each charge's spin was chosen at a k-point that splits degenerate levels, and in PBEsol unless another came close there, so a higher one may be the true one. Only the nearest neighbours are listed, so longer bonds may be left out. In such a compound of Nb, HSE06's gap may be too wide as well as too narrow, and the levels' depths err with it. The edges' error also passes into the formation energies of charged states, and of those with a shallow or localised carrier.", "The remaining notes are on the crystal's structure and ground state.", "The crystal lies 51 meV per atom above another structure of this formula, one from the Materials Project in space group C2/m too but with its atoms arranged differently."]}, "run_times": {"this_property": ["Our DFT code, r²SCAN single point (12 atoms, 72 k-points): 9 s on 4 vCPUs (AMD EPYC).", "Our DFT code, HSE06 single point with band energies (12 atoms, 36 k-points, bands at 4 k-points): 29 s on 16 vCPUs (AMD EPYC).", "Our DFT code, r²SCAN single point with band energies (12 atoms, 128 k-points, bands at 4 k-points): 12 s on 4 vCPUs (AMD EPYC).", "Our DFT code, r²SCAN DFPT Γ-point phonons, permittivity and Born charges with their ground state (12 atoms, 72 k-points, further k-points of its own for the field's response): 18 s on 16 vCPUs (AMD EPYC).", "pydefect, finite-size charge corrections, 20 runs: 2 to 3 s each on 4 vCPUs (AMD EPYC), summing to 52 s.", "Our DFT code, r²SCAN single point, 6 runs (96 atoms, 1 k-point): from 18 s to 84 s (spin-polarised, charged cell) on 4 vCPUs (Intel Xeon), summing to 5.0 min.", "Its runs, timed or not, include those on the perfect crystal, and any on an element, but not those behind its hull of competing phases."]}}